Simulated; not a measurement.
{"formula": "La(SH)3", "space_group": "P6_3/m", "property": "orbital make-up of the electronic states", "method": {"name": "r²SCAN, with Löwdin's projections of the states", "program": "our DFT code", "known_error": "In our tests on 61 crystals, our DFT code and VASP agreed within 0.05 eV on a centre and 1 point on a share nine times in ten, but another choice of orbitals often changes a share by 10 to 60% of itself, and typically moves a centre by 0.1 eV, or by 0.3 for an early metal's d and 0.7 for a metal's p."}, "notes": ["Our DFT code projects the states on free atoms' orbitals, made orthogonal by Löwdin's method, and our own script averages over energy, so counts and shares are approximate.", "A shell's centre is the mean energy of the middle 80% of its filled states, over all its element's atoms, and its marks are the means around their 10% and 90% points. Its count includes its share of the bonds, so a formally empty shell has one too.", "Energies are from the valence-band top, and states are counted down to −12 eV, or −17 for La 5d and S 3p. A shell may have gaps between its marks, so its centre is a mean and needn't be a level. Weight in a distant band can pull a mark far out, and the centre too.", "The shares of the highest filled and the lowest empty state are means over any states that are degenerate with them. Those within 0.3 eV can differ, since a flatter band nearby can outweigh that state.", "The rest of the states lies in shells that aren't named, such as most elements' outer s, or in no orbital, as between the atoms. Most metals' empty p shells aren't projected on, so their neighbours' counts and shares take in part of that weight.", "The d shell of La is wide enough to take in part of the neighbours' states, so its weight in the filled states can be too high.", "The f shell of La is empty in the free atom, so its count is mixed in from other states, and its weight in the filled states depends much on the projection.", "r²SCAN puts the empty f levels of La too low, so their share of the lowest empty states can be too high.", "The remaining notes are on the crystal's structure and ground state.", "The gap in r²SCAN is typically 20 to 30% too narrow, by our tests."], "structure": {"cell": {"a": 8.043, "c": 4.456}, "sites": [["La", "2c", "1/3", "2/3", 0.25], ["H", "6h", 0.25, 0.1089, 0.25], ["S", "6h", 0.4026, 0.0834, 0.25]], "relaxed_in": "r²SCAN", "starting_structure": "a calculated one, made by putting other elements into a structure from the Materials Project or the Crystallography Open Database and relaxing it with the learned potential PET-OMat"}, "values": {"filled_shells": {"La 5d": {"electrons_per_atom": 1.7, "centre_eV": null, "lower_mark_eV": null, "upper_mark_eV": -1.2}, "La 4f": {"electrons_per_atom": 0.2, "centre_eV": -1.53, "lower_mark_eV": -3.8, "upper_mark_eV": -0.6}, "H 1s": {"electrons_per_atom": 0.5, "centre_eV": -5.03, "lower_mark_eV": -5.6, "upper_mark_eV": -3.5}, "S 3p": {"electrons_per_atom": 4.6, "centre_eV": -2.52, "lower_mark_eV": -5.4, "upper_mark_eV": -0.8}}, "shares_within_0.3_eV_of_the_valence_band_top_percent": {"S 3p": 95, "La 4f": 2, "La 5d": 1, "the rest": 3}, "shares_within_0.3_eV_of_the_conduction_band_bottom_percent": {"La 4f": 38, "La 5d": 27, "H 1s": 14, "S 3p": 8, "the rest": 12}, "shares_of_the_highest_filled_state_percent": {"S 3p": 97, "La 4f": 1, "the rest": 2}, "shares_of_the_lowest_empty_state_percent": {"La 5d": 52, "La 4f": 16, "H 1s": 9, "S 3p": 2, "the rest": 21}}, "ground_state": {"method": "r²SCAN", "program": "our DFT code", "energy_above_hull_meV_per_atom": 0, "magnetic_order": "none"}, "notes_on_the_results": {"notes": ["Part of La 5d lies far down, among the s bands, which pull its lower mark down to −11.1 eV, and can pull its centre too, which comes out at −3.23 eV, so neither is given as a value."]}, "run_times": {"this_property": ["Our DFT code, r²SCAN single point with density of states (14 atoms, 96 k-points, 832-point k-mesh for the density of states): 9 s on 16 vCPUs (AMD EPYC)."]}}